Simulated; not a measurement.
{"formula": "Ca6N3H2Br", "space_group": "P-3m1", "property": "elastic stiffness", "method": {"name": "r²SCAN, from the stresses under strains of about 1% with the atoms relaxed, at 0 K", "program": "dft", "known_error": "In our tests of r²SCAN on semiconductors and insulators without moments, the bulk modulus was typically 6% from the measured one (167 crystals), and the shear modulus 4%, mostly too high (57)."}, "notes": ["The constants are the independent ones, in Voigt's notation, with x along a and y in the plane of a and b.", "The first three moduli are a polycrystal's, as Hill's means of Reuss's and Voigt's bounds, and they give the sound speeds and the Debye temperature. The hydrostatic bulk modulus is a single crystal's, in the limit of zero pressure. The minimum conductivity is Cahill's estimate of what vibrations alone would carry in the same solid fully disordered, at high temperature, and isn't the crystal's.", "An elastically stable crystal can still have unstable vibrations.", "The remaining notes are on the crystal's structure and ground state.", "The gap in r²SCAN is typically 20 to 30% too narrow, by our tests."], "structure": {"cell": {"a": 3.611, "c": 18.502}, "sites": [["Ca", "2c", 0, 0, 0.2459], ["Ca", "2d", "1/3", "2/3", 0.0664], ["Ca", "2d", "1/3", "2/3", 0.6212], ["N", "1a", 0, 0, 0], ["N", "2d", "1/3", "2/3", 0.3124], ["H", "2d", "1/3", "2/3", 0.8438], ["Br", "1b", 0, 0, 0.5]], "relaxed_in": "r²SCAN", "starting_structure": "a calculated one, made by putting other elements into a structure from the Materials Project or the Crystallography Open Database and relaxing it with the learned potential PET-OMat"}, "values": {"bulk_modulus_GPa": 56.7, "shear_modulus_GPa": 40.5, "young_modulus_GPa": 98.2, "poisson_ratio": 0.21, "elastically_stable": true, "elastic_constants_GPa": {"C11": 139, "C12": 36.0, "C13": 22.6, "C33": 86.1, "C44": 31.6, "C14": 3.2}, "density_g_per_cm3": 2.9, "hydrostatic_bulk_modulus_GPa": 54.8, "bulk_modulus_bounds_GPa": [54.8, 58.6], "shear_modulus_bounds_GPa": [39.2, 41.9], "universal_anisotropy_index": 0.41, "bulk_over_shear_modulus": 1.4, "young_moduli_along_x_y_z_GPa": [126, 126, 80.3], "linear_compressibilities_along_x_y_z_per_TPa": [4.51, 4.51, 9.25], "longitudinal_sound_speed_km_per_s": 6.18, "transverse_sound_speed_km_per_s": 3.74, "mean_sound_speed_km_per_s": 4.14, "debye_temperature_K": 475, "minimum_lattice_thermal_conductivity_W_per_m_K": 1.1}, "ground_state": {"method": "r²SCAN", "program": "dft", "energy_above_hull_meV_per_atom": 6, "magnetic_order": "none"}, "run_times": {"this_property": ["r²SCAN relaxation in a fixed cell for the elastic constants, 5 runs (12 atoms, 144 k-points): from 9 s (1 step) to 49 s (4 steps) on 4 vCPUs, summing to 2.3 min."]}}